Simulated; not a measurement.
{"material": "amorphous Lu₀.₇Zr₀.₃O₁.₆₅ on 4H-SiC", "family": "amorphous insulators on GaN and silicon carbide", "design": {"channel": "4H-SiC", "host": "Lu", "guest": "Zr", "share": 0.3, "nitrogen": 0}, "what": "one cell of amorphous Lu₀.₇Zr₀.₃O₁.₆₅", "formula": "Lu26Zr11O61", "method": "Quenched from the melt with the learned potential PET-MAD, which also gave the vibrations, and relaxed with its cell in r²SCAN (our DFT code). The gap with vibrations is from one snapshot, so its difference from the gap at rest is noisy. A gap is at Γ. It passes over one filled level for every 20 anions, and up to as many empty ones that are spread over fewer than ten atoms. The optical permittivity is from r²SCAN in VASP.", "check_against_measurements": {"summary": "Barriers for holes were compared with 18 photoemission values from three groups, mostly of simple oxides on GaN. A change of insulator within one group's values was 0.63 eV off, against 1.03 eV for predicting no change, but among the metal oxides alone it was hardly better than predicting no change. Barriers for electrons failed the same check (1.6 eV off, no better than no change), and oxynitrides, the interface's own dipole and the other properties are unchecked.", "properties": {"barrier for holes": {"bar": "missed, with an error in a change of 0.63 eV, where 0.5 was allowed and predicting no change gives 1.03", "least_change_taken_as_resolved": "0.65 eV"}}, "failed": {"barrier for electrons": "an error in a change of 1.63 eV, against a bar of 0.50 and 1.60 for predicting no change"}}, "known_limit": "Against 12 measured cases on GaN and SiC, ten of this method's conduction edges were within about 0.8 eV, as often high as low. MgO's was about 3 eV too low, and that of an oxide of Al and Ti 1.5 eV too high. So a change in the barrier for electrons between insulators was no better than predicting none.", "caveats": ["By our own rule, a cell is partly crystallised if its cations' strongest Bragg peak is over half a perfect crystal's. Glassy ones have 0.15 to 0.4 of it, and some lie between.", "The hybrid's gaps of these glasses can miss those of real films by about 2 eV either way. Silica's is 9.9 eV against a measured 8.9 (Afanas'ev and Stesmans, 2000), and MgO's barriers on GaN are 2.3 eV for holes and 0.1 for electrons, against a measured 1.2 and 2.8 (Supardan and colleagues, 2019)."], "quench_ps": 14.1, "partly_crystallised": false, "density_g_cm3": 8.124, "optical_permittivity_zz": 3.95, "gap_ev": {"r2scan": 4.106, "hse06": 5.315, "dielectric_dependent_pbe0": 6.101, "dielectric_dependent_pbe0_with_vibrations": 5.771}, "cations": {"Lu": {"anions_around": 6.462, "median_bond_angstrom": 2.237}, "Zr": {"anions_around": 6.091, "median_bond_angstrom": 2.116}}, "largest_force_left_ev_angstrom": 0.022, "structure_from_learned_potential": {"lattice_angstrom": [[11.054, 0.0, 0.0], [0.0, 11.054, 0.0], [0.0, 0.0, 11.054]], "sites_fractional": [["Lu", 0.8987, 0.3193, 0.8049], ["O", 0.2796, 0.4199, 0.2873], ["O", 0.0801, 0.8308, 0.1338], ["Zr", 0.8914, 0.4442, 0.2785], ["Lu", 0.4898, 0.1628, 0.8076], ["Lu", 0.4826, 0.428, 0.3062], ["Zr", 0.2156, 0.5649, 0.3952], ["Lu", 0.4148, 0.7211, 0.5576], ["O", 0.0428, 0.6433, 0.4369], ["O", 0.1596, 0.8172, 0.9046], ["O", 0.378, 0.7344, 0.9211], ["Lu", 0.3932, 0.4176, 0.9078], ["O", 0.3283, 0.2751, 0.7824], ["O", 0.4974, 0.1753, 0.5951], ["O", 0.1679, 0.0159, 0.5085], ["Zr", 0.0164, 0.9106, 0.9766], ["Lu", 0.1209, 0.8206, 0.521], ["O", 0.1591, 0.4563, 0.5432], ["Lu", 0.0506, 0.0567, 0.6684], ["Zr", 0.0965, 0.2739, 0.4771], ["O", 0.387, 0.5187, 0.4821], ["O", 0.6839, 0.1598, 0.7398], ["O", 0.5712, 0.6565, 0.6436], ["O", 0.6321, 0.7757, 0.0887], ["Zr", 0.4926, 0.6625, 0.0374], ["Lu", 0.4361, 0.872, 0.31], ["O", 0.5281, 0.2708, 0.2038], ["O", 0.6135, 0.0395, 0.0164], ["Lu", 0.6196, 0.9874, 0.6121], ["Lu", 0.6938, 0.6646, 0.2332], ["Lu", 0.4522, 0.1166, 0.1112], ["O", 0.4626, 0.9856, 0.7297], ["Zr", 0.7084, 0.9434, 0.1456], ["O", 0.6177, 0.3486, 0.4222], ["Lu", 0.9825, 0.7282, 0.2657], ["Lu", 0.1353, 0.0173, 0.2551], ["O", 0.5583, 0.5287, 0.9203], ["Lu", 0.6955, 0.6828, 0.5034], ["O", 0.3232, 0.0141, 0.233], ["O", 0.8005, 0.2298, 0.9643], ["Lu", 0.3388, 0.061, 0.5816], ["O", 0.9565, 0.9202, 0.581], ["O", 0.2738, 0.7843, 0.6726], ["O", 0.9503, 0.9921, 0.82], ["O", 0.5832, 0.5217, 0.1651], ["Zr", 0.6568, 0.276, 0.5873], ["Lu", 0.6641, 0.3723, 0.0391], ["O", 0.0037, 0.235, 0.63], ["O", 0.796, 0.4676, 0.9086], ["O", 0.5231, 0.2799, 0.9564], ["O", 0.0358, 0.2704, 0.9274], ["O", 0.8038, 0.5803, 0.3722], ["Lu", 0.8689, 0.8148, 0.7153], ["O", 0.9591, 0.4015, 0.4402], ["Lu", 0.6614, 0.5273, 0.7523], ["Lu", 0.33, 0.9034, 0.8351], ["O", 0.2757, 0.7378, 0.4156], ["O", 0.3102, 0.5149, 0.75], ["O", 0.0848, 0.0667, 0.0608], ["O", 0.0613, 0.1809, 0.3261], ["O", 0.5586, 0.7087, 0.3691], ["O", 0.5332, 0.3908, 0.6885], ["O", 0.3896, 0.7481, 0.168], ["O", 0.4525, 0.9131, 0.5016], ["O", 0.8155, 0.0753, 0.2406], ["Lu", 0.9399, 0.207, 0.0952], ["O", 0.3413, 0.5374, 0.0576], ["Lu", 0.7562, 0.0477, 0.8823], ["Lu", 0.178, 0.6497, 0.7882], ["O", 0.8159, 0.6338, 0.6498], ["Lu", 0.2267, 0.7171, 0.0721], ["O", 0.7842, 0.3957, 0.6548], ["Lu", 0.2025, 0.1765, 0.9111], ["O", 0.9198, 0.74, 0.9025], ["O", 0.2788, 0.3028, 0.0379], ["O", 0.363, 0.0647, 0.9484], ["Zr", 0.3496, 0.39, 0.6229], ["O", 0.8488, 0.9567, 0.0319], ["O", 0.877, 0.5903, 0.1422], ["Zr", 0.9655, 0.5381, 0.5951], ["O", 0.1437, 0.6041, 0.223], ["O", 0.737, 0.8606, 0.5212], ["O", 0.0003, 0.494, 0.7721], ["O", 0.271, 0.2481, 0.5279], ["O", 0.7119, 0.906, 0.7629], ["O", 0.727, 0.1207, 0.4883], ["O", 0.0443, 0.6979, 0.6604], ["Lu", 0.6706, 0.1884, 0.3097], ["O", 0.0199, 0.3808, 0.1597], ["O", 0.7837, 0.3239, 0.2049], ["Lu", 0.8545, 0.9665, 0.4118], ["O", 0.8035, 0.8254, 0.271], ["O", 0.5725, 0.012, 0.2566], ["Zr", 0.1944, 0.4366, 0.1239], ["O", 0.0285, 0.8894, 0.3564], ["O", 0.2166, 0.048, 0.7544], ["Zr", 0.9358, 0.5752, 0.96], ["O", 0.1187, 0.5671, 0.9801]]}, "structure_after_r2scan": {"lattice_angstrom": [[11.104, -0.0, 0.087], [-0.0, 10.819, 0.38], [0.087, 0.38, 11.122]], "sites_fractional": [["Lu", 0.8781, 0.3322, 0.8191], ["O", 0.2607, 0.3844, 0.3058], ["O", 0.0804, 0.8327, 0.141], ["Zr", 0.903, 0.443, 0.2685], ["Lu", 0.483, 0.1761, 0.8056], ["Lu", 0.4642, 0.4239, 0.3012], ["Zr", 0.1991, 0.5506, 0.4061], ["Lu", 0.411, 0.6963, 0.5707], ["O", 0.0423, 0.6577, 0.4543], ["O", 0.1629, 0.8272, 0.9125], ["O", 0.3717, 0.7258, 0.9281], ["Lu", 0.3868, 0.429, 0.9134], ["O", 0.3213, 0.2923, 0.7932], ["O", 0.4614, 0.2183, 0.5955], ["O", 0.2039, 0.0408, 0.435], ["Zr", 0.0098, 0.9063, 0.9742], ["Lu", 0.132, 0.8307, 0.5215], ["O", 0.1591, 0.4811, 0.5803], ["Lu", 0.0455, 0.0982, 0.6757], ["Zr", 0.1243, 0.2338, 0.4127], ["O", 0.3772, 0.5043, 0.4735], ["O", 0.6706, 0.1574, 0.7405], ["O", 0.585, 0.6748, 0.6386], ["O", 0.633, 0.7732, 0.1], ["Zr", 0.4948, 0.6611, 0.0489], ["Lu", 0.435, 0.856, 0.3195], ["O", 0.5177, 0.2659, 0.2057], ["O", 0.6132, 0.0305, 0.0233], ["Lu", 0.6211, 0.9718, 0.6217], ["Lu", 0.6956, 0.6458, 0.2412], ["Lu", 0.4567, 0.1101, 0.1036], ["O", 0.4627, 0.9997, 0.7267], ["Zr", 0.7082, 0.9365, 0.1651], ["O", 0.6068, 0.3533, 0.4175], ["Lu", 0.9748, 0.7339, 0.2815], ["Lu", 0.1473, 0.0024, 0.2336], ["O", 0.5557, 0.533, 0.9258], ["Lu", 0.7162, 0.6996, 0.4973], ["O", 0.3306, 0.9885, 0.2052], ["O", 0.7997, 0.2291, 0.9721], ["Lu", 0.3392, 0.0624, 0.5745], ["O", 0.9885, 0.9351, 0.5963], ["O", 0.2799, 0.7999, 0.6715], ["O", 0.9399, 0.9914, 0.8208], ["O", 0.5825, 0.5165, 0.1655], ["Zr", 0.6461, 0.2898, 0.5888], ["Lu", 0.656, 0.3721, 0.0456], ["O", 0.9778, 0.1717, 0.5006], ["O", 0.7904, 0.4789, 0.9222], ["O", 0.5142, 0.2805, 0.9618], ["O", 0.035, 0.2322, 0.8041], ["O", 0.8179, 0.5622, 0.3794], ["Lu", 0.8772, 0.8218, 0.7205], ["O", 0.0364, 0.4063, 0.3823], ["Lu", 0.6604, 0.5375, 0.757], ["Lu", 0.3318, 0.9078, 0.8355], ["O", 0.2768, 0.7301, 0.4206], ["O", 0.3342, 0.5396, 0.7371], ["O", 0.0785, 0.0703, 0.0389], ["O", 0.0749, 0.1861, 0.2467], ["O", 0.565, 0.6981, 0.376], ["O", 0.5388, 0.3976, 0.6998], ["O", 0.3912, 0.7321, 0.1781], ["O", 0.4607, 0.9062, 0.5062], ["O", 0.8105, 0.0759, 0.2586], ["Lu", 0.9196, 0.1758, 0.1186], ["O", 0.3466, 0.5177, 0.0877], ["Lu", 0.7511, 0.0432, 0.887], ["Lu", 0.1934, 0.6586, 0.7995], ["O", 0.8236, 0.6383, 0.6547], ["Lu", 0.2264, 0.7152, 0.084], ["O", 0.7857, 0.3925, 0.6585], ["Lu", 0.1941, 0.1754, 0.9032], ["O", 0.9268, 0.7401, 0.9153], ["O", 0.2505, 0.3053, 0.0264], ["O", 0.3592, 0.068, 0.9406], ["Zr", 0.3378, 0.3833, 0.6267], ["O", 0.8525, 0.9743, 0.0526], ["O", 0.8774, 0.6007, 0.1502], ["Zr", 0.9851, 0.5531, 0.6188], ["O", 0.1327, 0.5941, 0.2314], ["O", 0.7686, 0.8735, 0.5399], ["O", 0.998, 0.4964, 0.7994], ["O", 0.2311, 0.2457, 0.5575], ["O", 0.7111, 0.8959, 0.779], ["O", 0.7023, 0.1255, 0.5008], ["O", 0.0532, 0.7076, 0.6769], ["Lu", 0.6581, 0.1875, 0.3186], ["O", 0.9981, 0.3964, 0.1046], ["O", 0.7838, 0.3208, 0.2134], ["Lu", 0.8805, 0.0073, 0.4407], ["O", 0.7928, 0.8106, 0.2888], ["O", 0.571, 0.0076, 0.2628], ["Zr", 0.1853, 0.4238, 0.1353], ["O", 0.0236, 0.9005, 0.3596], ["O", 0.2167, 0.0477, 0.7364], ["Zr", 0.9454, 0.564, 0.975], ["O", 0.1365, 0.5708, 0.9837]]}, "run_times": ["r²SCAN and HSE06 on the channel's crystal in our DFT code (8 atoms): 8 s on 16 vCPUs (Intel Xeon).", "melt, quench and vibrations of the glass with PET-MAD, 6 runs (98 atoms): 1,719 to 1,880 s each on 4 vCPUs (AMD EPYC).", "r²SCAN relaxation of the glass in our DFT code, 6 runs (98 atoms): 248 to 1,108 s each on 16 vCPUs (AMD EPYC, Intel Xeon).", "levels of the glass in our DFT code, once with HSE06 and twice with dielectric-dependent PBE0, 6 runs (98 atoms): 368 to 1,515 s each on 16 vCPUs (AMD EPYC, Intel Xeon).", "melt and quench of the insulator on the channel with PET-MAD, 10 runs (270 atoms): 746 to 1,588 s each on 16 vCPUs (AMD EPYC, Intel Xeon).", "r²SCAN relaxation of the stack in our DFT code, 10 runs (366 atoms): 353 to 1,297 s each on 16 vCPUs (Intel Xeon)."]}